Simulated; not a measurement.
{"formula": "MgZn(SO4)2", "space_group": "P2_1/c", "property": "electric field gradients and quadrupole couplings", "method": {"name": "r²SCAN", "program": "dft", "known_error": "In our tests on 74 crystals, 83 quadrupole couplings of various elements lay typically 10% from the measured ones, and within 25% four times in five, though small ones can be far off."}, "notes": ["The gradients are for atoms at rest. Vzz is the tensor's principal value of largest size. A coupling is the size of eQVzz/h, for the isotope's tabulated quadrupole moment Q (Stone, IAEA, INDC(NDS)-0833, 2021). A site's number counts its element's sites in the structure's order.", "The remaining notes are on the crystal's structure and ground state.", "The gap in r²SCAN is typically 20 to 30% too narrow, by our tests."], "caution": "Some of these results are doubtful; see the notes after them.", "structure": {"cell": {"a": 4.77, "b": 8.606, "c": 8.081, "beta": 124.26}, "sites": [["Mg", "2a", 0, 0, 0], ["Zn", "2d", 0.5, 0, 0.5], ["S", "4e", 0.2817, 0.1784, 0.7535], ["O", "4e", -0.0063, 0.1248, 0.7611], ["O", "4e", 0.2334, 0.1218, 0.5674], ["O", "4e", 0.2898, 0.1473, 0.2461], ["O", "4e", 0.399, 0.6276, 0.5671]], "relaxed_in": "r²SCAN", "starting_structure": "a guess, made by putting other elements into another crystal's structure, and relaxing or resizing it with learned potentials"}, "values": {"sites": {"Mg": {"Vzz_1e21_V_per_m2": -1.74, "asymmetry": 0.95, "isotope": "25Mg", "quadrupole_coupling_size_MHz": 8.38, "highest_NQR_line_MHz": 2.24}, "Zn": {"Vzz_1e21_V_per_m2": 8.55, "asymmetry": 0.89, "Vzz_axis": "at 89° to its shortest bond (to O)", "isotope": "67Zn", "quadrupole_coupling_size_MHz": 25.2, "highest_NQR_line_MHz": 6.8}, "S": {"Vzz_1e21_V_per_m2": -0.97, "asymmetry": 0.94, "isotope": "33S", "quadrupole_coupling_size_MHz": 1.62, "highest_NQR_line_MHz": 0.921}, "O1": {"Vzz_1e21_V_per_m2": 14.2, "asymmetry": 0.23, "isotope": "17O", "quadrupole_coupling_size_MHz": 8.8, "highest_NQR_line_MHz": 2.61}, "O2": {"Vzz_1e21_V_per_m2": 14.4, "asymmetry": 0.28, "isotope": "17O", "quadrupole_coupling_size_MHz": 8.93, "highest_NQR_line_MHz": 2.64}, "O3": {"Vzz_1e21_V_per_m2": 14.5, "asymmetry": 0.35, "isotope": "17O", "quadrupole_coupling_size_MHz": 8.97, "highest_NQR_line_MHz": 2.63}, "O4": {"Vzz_1e21_V_per_m2": 13.6, "asymmetry": 0.18, "isotope": "17O", "quadrupole_coupling_size_MHz": 8.43, "highest_NQR_line_MHz": 2.51}}}, "ground_state": {"method": "r²SCAN", "program": "dft", "energy_above_hull_meV_per_atom": 2, "magnetic_order": "none"}, "notes_on_the_results": {"notes": ["Where the asymmetry is near 1, Vzz's sign and axis say little."]}, "run_times": {"this_property": ["r²SCAN single point with electric field gradients (24 atoms, 144 k-points): 13 s on 16 vCPUs (AMD EPYC)."]}}